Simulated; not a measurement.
{"material": "amorphous Hf₈₉Si₆Ta₅ oxide", "nominal_atomic_percent": {"Hf": 29.42, "O": 66.94, "Si": 1.98, "Ta": 1.65}, "how_its_cells_were_made": "The learned potential PET-MAD-S 1.6 cooled 6 melts of about 100 atoms (starting temperature 4300 to 4400 K) at 94 to 290 K/ps, with its pressure corrected to DFT's, to 45% of their starting temperature, and then to 300 K in a few ps. VASP, in r²SCAN+rVV10 without spin, then relaxed each glass's atoms and volume at 0 K. Springs kept the hot anions from pairing. So fast a quench leaves more disorder than a real glass has, and the composition may really crystallise or unmix.", "cell": "Number 3 of 6. One cell's values scatter about the glass's.", "atoms_in_the_cell": {"Hf": 30, "O": 67, "Si": 1, "Ta": 2}, "structure": {"method": "A learned potential's quench, last relaxed in r²SCAN+rVV10 by our DFT code.", "cubic_cell_side_angstrom": 10.727, "positions_angstrom": {"Hf": [[8.64, 9.69, 1.06], [8.79, 8.52, 6.19], [9.53, 0.87, 5.58], [10.15, 7.55, 9.49], [4.2, 4.66, 6.28], [4.15, 3.38, 2.46], [7.01, 2.34, 7.62], [3.78, 9.18, 8.94], [6.85, 9.8, 8.5], [6.9, 2.37, 0.85], [1.28, 9.05, 1.07], [9.92, 0.14, 8.84], [0.74, 2.23, 0.97], [9.46, 3.6, 9.31], [0.21, 5.61, 6.42], [1.17, 5.38, 1.34], [6.87, 3.34, 4.49], [1.35, 9.2, 6.7], [7.25, 6.91, 3.46], [0.13, 8.16, 3.83], [3.43, 0.53, 1.6], [7.83, 5.94, 0.4], [4.16, 2.73, 9.87], [5.2, 8.6, 1.33], [4.54, 5.97, 10.48], [6.41, 10.09, 4.02], [7.31, 6.02, 7.78], [4.1, 1.22, 5.14], [3.14, 6.91, 3.26], [4.81, 7.95, 5.9]], "O": [[10.57, 9.54, 10.39], [8.23, 10.36, 9.88], [5.51, 6.2, 6.86], [6.86, 8.36, 5.33], [7.83, 8.04, 8.02], [6.37, 5.96, 9.55], [3.97, 4.5, 8.71], [7.16, 8.94, 2.31], [10.61, 9.67, 5.29], [7.97, 4.18, 8.02], [4.44, 3.64, 4.46], [3.19, 9.59, 0.4], [2.54, 5.27, 10.57], [3.61, 7.37, 9.43], [8.77, 1.87, 8.51], [4.91, 10.22, 2.46], [2.92, 4.98, 2.49], [8.61, 10.38, 7.19], [6.81, 5.36, 4.52], [0.32, 0.99, 7.27], [2.48, 0.19, 6.08], [2.7, 2.53, 0.86], [2.08, 2.76, 8.96], [0.65, 7.18, 0.41], [3.65, 6.33, 5.11], [3.67, 7.21, 1.33], [8.3, 10.42, 4.58], [4.93, 1.62, 0.88], [10.44, 1.65, 10.18], [0.28, 3.67, 2.36], [6.14, 2.49, 9.55], [1.0, 6.51, 3.02], [0.88, 7.4, 5.66], [5.64, 9.35, 10.2], [7.92, 0.83, 1.48], [0.87, 6.43, 8.52], [6.18, 3.26, 2.52], [0.4, 4.14, 10.56], [8.54, 7.86, 0.11], [10.62, 1.9, 4.26], [5.92, 3.54, 6.45], [8.51, 6.04, 2.22], [10.25, 9.21, 2.22], [2.08, 8.75, 3.02], [6.11, 0.6, 7.49], [4.82, 4.13, 0.58], [10.63, 4.5, 4.86], [1.34, 0.39, 1.49], [6.1, 6.7, 1.23], [8.18, 3.82, 0.25], [5.09, 7.76, 3.54], [8.15, 2.28, 5.84], [1.86, 10.11, 8.53], [3.75, 0.85, 8.99], [9.11, 6.45, 6.68], [5.33, 8.8, 7.7], [3.31, 1.6, 3.32], [4.73, 9.97, 5.18], [3.43, 2.43, 6.67], [10.4, 8.81, 7.86], [9.03, 7.61, 4.3], [0.1, 4.12, 7.9], [9.13, 5.81, 9.5], [5.99, 1.33, 4.41], [3.09, 8.36, 6.96], [8.61, 3.39, 3.46], [2.24, 4.96, 6.9]], "Si": [[10.17, 3.39, 3.79]], "Ta": [[2.28, 1.25, 7.74], [1.84, 4.76, 8.81]]}}, "density": {"method": "The volume that VASP's r²SCAN+rVV10 gave after the learned potential's quench.", "known_error": "It was 4% from the measured density (root mean square) in 45 oxide glasses and dense films.", "g_per_cm3": 9.17}, "thermal_conductivity": {"method": "Calculated by the harmonic theory of Allen and Feldman, in r²SCAN+rVV10 without spin, by our plane-wave PAW DFT code. That relaxed the cell's atoms again at its volume, to 0.003 eV/Å, and found its force constants by perturbation theory, at 500 eV and Γ. They were interpolated to 4×4×4 wavevectors, with the long-ranged forces of the Born charges. A mode's diffusivity sums its couplings to the others by the heat flux, and we gave that sum's delta function a Gaussian's standard deviation of 1.1 meV, which is four spacings of the lower half of the modes. The modes have Bose–Einstein statistics, and the structure is frozen at every temperature. Anharmonicity, the long free paths of sound waves, any electrons' heat and a film's interfaces are left out.", "known_error": "It usually reads low, and it failed its check on films. For about 55 bulk oxide glasses at room temperature, it gave a median 0.8 of the measured value, and 0.65 to 1.1 for eight in ten. About a quarter of those were measured as diffusivities, which we multiplied by our own heat capacities. For 19 oxide and nitride films the median was 0.8 too, but that range was 0.5 to 1.6, and it predicted the changes between one laboratory's films no better than assuming none. In–Zn and In–Ga–Zn oxides read 0.45 to 0.75, and no oxide of Hf or Zr could be checked. Other temperatures are nearly unchecked, and the cold values can be much lower still, as Si₃N₄'s was at 100 K.", "at_300_k_w_per_m_k": 0.814, "along_x_y_and_z_at_300_k_w_per_m_k": [0.8, 0.844, 0.8], "by_temperature_w_per_m_k": {"100 K": 0.408, "150 K": 0.559, "200 K": 0.672, "250 K": 0.755, "300 K": 0.814, "400 K": 0.89, "500 K": 0.932, "600 K": 0.958}}, "dielectric_response": {"method": "Perturbation theory in r²SCAN+rVV10 by our DFT code, on a shifted 2×2×2 mesh, with the ions' part from the harmonic modes at Γ. One soft mode can dominate that part in a cell.", "known_error": "These weren't themselves checked against measurements. In 356 oxide cells both constants were a median 2% above those of a method in VASP, whose static constant erred by about 25% against measured oxides. That one was 1.6 to 1.8 times too high for five of nine films with much La or Zr, and only 0.4 to 0.6 of the four highest measured constants, those of Nb₂O₅, SrTa₂O₆, LaLuO₃ and a bismuth borate.", "electronic_dielectric_constant": 4.34, "static_dielectric_constant": 17.8, "mean_born_charges_e": {"Hf": 5.03, "O": -2.48, "Si": 3.97, "Ta": 5.72}}, "notes_on_the_results": {"remarks": ["1 of the 6 melts showed Bragg peaks at first, and ended amorphous only when cooled again, faster."]}, "run_times": ["r²SCAN+rVV10 relaxation, perturbation theory with a field and Allen–Feldman sums in our DFT code (100 atoms): 848 s on 16 vCPUs (AMD EPYC)."]}